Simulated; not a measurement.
{"formula": "ZrZn2", "space_group": "Fd-3m", "property": "sound speeds, the Debye temperature, and rough estimates of the thermal conductivity", "method": {"name": "Christoffel's equation for sound, starting from the crystal as relaxed in rev-vdW-DF2", "program": "VASP 6.6.1", "run_in": "rev-vdW-DF2", "by_quantity": ["Debye temperature, longitudinal speed of sound, transverse speed of sound: rev-vdW-DF2, from the elastic constants"], "in_general": "The elastic constants, from strained cells in the ground state's own method, give the speeds and the Debye temperature. Cahill's model gives the conductivity of a glass, and Slack's formula a rough one for the crystal, with no scattering calculated and the anharmonicity guessed from Poisson's ratio. In our test on 51 measured crystals, with r²SCAN's elastic constants, Slack's was typically off by a factor of 2.6, either way. The ground state's own program gives the stresses. Our own scripts fit the elastic constants to them, and apply the published formulas."}, "structure": {"origin_choice": 2, "cell": {"a": 7.345}, "sites": [["Zr", "8a", 0.125, 0.125, 0.125], ["Zn", "16d", 0.5, 0.5, 0.5]], "relaxed_in": "rev-vdW-DF2", "starting_structure": "a measured one from the Crystallography Open Database"}, "values": {"longitudinal_sound_speed_of_a_polycrystal_in_km/s": 5.06, "shear_sound_speed_of_a_polycrystal_in_km/s": 2.84, "Debye_mean_of_the_sound_speeds_in_km/s": 3.16, "highest_sound_speed_in_any_direction_in_km/s": 5.08, "lowest_sound_speed_in_any_direction_in_km/s": 2.82, "acoustic_impedance_of_a_polycrystal_in_MRayl": 37.7, "Debye_temperature_from_the_elastic_constants_in_K": 370, "least_lattice_thermal_conductivity_at_300_K_by_Cahill's_model_in_W/(m_K)": 0.84, "lattice_thermal_conductivity_at_300_K_by_Slack's_formula_in_W/(m_K)": null}, "notes_on_the_results": {"notes": ["Sound, from the elastic constants by VASP's rev-vdW-DF2: in a polycrystal 5.06 km/s lengthwise and 2.84 in shear, from a bulk modulus of 111 GPa, a shear modulus of 60.2 GPa and a density of 7.44 g/cm³. Its acoustic impedance is 37.7 MRayl.", "The three waves' speeds in km/s are 5.04, 2.86 and 2.86 along a. Over all directions they range from 2.82 to 5.08.", "Debye temperature: 370 K, from a mean speed of 3.16 km/s, which is over the single crystal's directions and weights the slowest waves most.", "Cahill's model gives 0.84 W/(m K) at 300 K for the conductivity that its lattice would have as a glass, which is roughly the least that it could have.", "In rev-vdW-DF2 it is a metal, whose electrons carry and scatter heat, so Slack's estimate is left out."]}, "run_times": {"this_calculation": ["The learned potential PET-OMat, finite-difference Hessian to precondition DFT's relaxation, 3 runs (6 atoms): 1 to 9 s each on 4 vCPUs (AMD EPYC), summing to 18 s.", "VASP, rev-vdW-DF2 relaxation in a fixed cell for the elastic constants, 3 runs (6 atoms, 13×13×13 k-mesh, spin-polarised): from 2.0 min (1 step) to 22 min (3 steps) on 16 vCPUs (AMD EPYC), summing to 39 min.", "Together these used 10 vCPU-hours."]}}